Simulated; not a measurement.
{"formula": "Rb3Np3SnS8", "space_group": "R-3m", "property": "orbital make-up of the electronic states", "method": {"name": "r²SCAN+rVV10, with Löwdin's projections of the states", "program": "our DFT code", "known_error": "In our tests on 61 crystals, our DFT code and VASP agreed within 0.05 eV on a centre and 1 point on a share nine times in ten, but another choice of orbitals often changes a share by 10 to 60% of itself, and typically moves a centre by 0.1 eV, or by 0.3 for an early metal's d and 0.7 for a metal's p."}, "notes": ["Our DFT code projects the states on free atoms' orbitals, made orthogonal by Löwdin's method, and our own script averages over energy, so counts and shares are approximate.", "A shell's centre is the mean energy of the middle 80% of its filled states, over all its element's atoms, and its marks are the means around their 10% and 90% points. Its count includes its share of the bonds, so a formally empty shell has one too.", "Energies are from the valence-band top, and states are counted down to −12 eV, or −17 for Rb 4p, Np 6d, Sn 5s, Sn 5p and S 3p. A shell may have gaps between its marks, so its centre is a mean and needn't be a level. Weight in a distant band can pull a mark far out, and the centre too.", "In reality the 5f states of Np are much changed by spin–orbit coupling and by correlation, which are left out, so their figures are only a rough guide.", "The shares of the highest filled and the lowest empty state are means over any states that are degenerate with them. Those within 0.3 eV can differ, since a flatter band nearby can outweigh that state.", "The rest of the states lies in shells that aren't named, such as most elements' outer s, or in no orbital, as between the atoms. Most metals' empty p shells aren't projected on, so their neighbours' counts and shares take in part of that weight.", "The d shell of Np is wide enough to take in part of the neighbours' states, so its weight in the filled states can be too high.", "These states are calculated without spin–orbit coupling, which would split Rb 4p and Sn 5p.", "The remaining notes are on the crystal's structure and ground state.", "A partly filled 5f shell has several states in r²SCAN, and a calculation can end in one that is up to 0.1 eV per atom above the lowest, with another gap and another ranking of the magnetic orders.", "The ground state's moments on neptunium are the spins alone, without the orbital moments that spin–orbit coupling brings. The real moments on neptunium, and their order, may be quite different, or they may vanish.", "r²SCAN puts the filled 5f levels of neptunium too high and the empty ones too low, so the real gap may be much wider than r²SCAN's.", "r²SCAN+rVV10 can choose the wrong magnetic order, or give one to a crystal that really has none."], "caution": "The crystal's structure or ground state is in some doubt; see the notes after the results.", "values": {"filled_shells": {"Rb 4p": {"electrons_per_atom": 6.0, "centre_eV": -11.54, "lower_mark_eV": -12.0, "upper_mark_eV": -11.3}, "Np 6d": {"electrons_per_atom": 2.0, "centre_eV": null, "lower_mark_eV": null, "upper_mark_eV": -2.0}, "Np 5f": {"electrons_per_atom": 4.1, "centre_eV": -0.75, "lower_mark_eV": -2.4, "upper_mark_eV": -0.3}, "Sn 5s": {"electrons_per_atom": 1.5, "centre_eV": -6.35, "lower_mark_eV": -11.6, "upper_mark_eV": -0.5}, "Sn 5p": {"electrons_per_atom": 1.8, "centre_eV": null, "lower_mark_eV": null, "upper_mark_eV": -3.3}, "S 3p": {"electrons_per_atom": 4.7, "centre_eV": -2.93, "lower_mark_eV": -4.2, "upper_mark_eV": -2.0}}, "shares_within_0.3_eV_of_the_valence_band_top_percent": {"Np 5f": 74, "S 3p": 13, "Np 6d": 5, "Sn 5s": 5, "the rest": 2}, "shares_within_0.3_eV_of_the_conduction_band_bottom_percent": {"Np 5f": 48, "S 3p": 27, "Sn 5s": 12, "Np 6d": 10, "Sn 5p": 1, "the rest": 3}, "shares_of_the_highest_filled_state_percent": {"Np 5f": 50, "S 3p": 23, "Sn 5s": 13, "Np 6d": 10, "Sn 5p": 1, "the rest": 3}, "shares_of_the_lowest_empty_state_percent": {"Np 5f": 68, "S 3p": 18, "Np 6d": 8, "Sn 5s": 4, "the rest": 2}}, "structure": {"cell": {"a": 8.18, "c": 22.932}, "sites": [["Rb", "9d", 0.5, 0, 0.5], ["Np", "9e", 0.5, 0, 0], ["Sn", "3a", 0, 0, 0], ["S", "6c", 0, 0, 0.2681], ["S", "18h", 0.1701, 0.8299, 0.6045]], "relaxed_in": "r²SCAN+rVV10", "starting_structure": "a calculated one from the Alexandria database"}, "ground_state": {"method": "r²SCAN+rVV10", "program": "our DFT code", "energy_above_hull_meV_per_atom": 39, "magnetic_order": "antiferromagnetic", "kind_of_order_is_decided_in_this_method": false}, "notes_on_the_results": {"notes": ["Part of Np 6d lies far down, among the s bands, which pull its lower mark down to −12.9 eV, and can pull its centre too, which comes out at −4.80 eV, so neither is given as a value.", "Part of Sn 5p lies far down, among the s bands, which pull its lower mark down to −12.8 eV, and can pull its centre too, which comes out at −5.70 eV, so neither is given as a value.", "The highest energy at which Rb 4p holds most of the states is −11.12 eV, and the next band begins 3.75 eV above that.", "The remaining notes are on the crystal's structure and ground state.", "In its magnetic order, a distortion shifts atoms by up to 0.03 Å, which is averaged out in the structure that is given."]}, "run_times": {"this_property": ["Our DFT code, r²SCAN+rVV10 single point with density of states, with its SCF unconverged (60 atoms, 48 k-points, 196-point k-mesh for the density of states, spin-polarised): 51 min on 16 vCPUs (Intel Xeon).", "Our DFT code, r²SCAN+rVV10 single point with density of states (60 atoms, 48 k-points, 196-point k-mesh for the density of states, spin-polarised): 2.8 h on 32 vCPUs (Intel Xeon).", "Together these used 102 vCPU-hours."]}}